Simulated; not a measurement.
{"formula": "Sr6La4Zn3Ru2O20", "space_group": "P1", "property": "orbital make-up of the electronic states", "method": {"name": "r²SCAN, with Löwdin's projections of the states", "program": "our DFT code", "known_error": "In our tests on 61 crystals, our DFT code and VASP agreed within 0.05 eV on a centre and 1 point on a share nine times in ten, but another choice of orbitals often changes a share by 10 to 60% of itself, and typically moves a centre by 0.1 eV, or by 0.3 for an early metal's d and 0.7 for a metal's p."}, "notes": ["Our DFT code projects the states on free atoms' orbitals, made orthogonal by Löwdin's method, and our own script averages over energy, so counts and shares are approximate.", "A shell's centre is the mean energy of the middle 80% of its filled states, over all its element's atoms, and its marks are the means around their 10% and 90% points. Its count includes its share of the bonds, so a formally empty shell has one too.", "What a shell has below the lowest energy that is counted, as in the 2s bands of N, O and F, is left out, so its count can be short.", "In our tests against measurement (in arXiv:1505.05245 and arXiv:2007.11150), r²SCAN put the d states of Zn and Cd 1.6 to 3.2 eV too high.", "Energies are from the valence-band top, and states are counted down to −12 eV, or −17 for Zn 3d. A shell may have gaps between its marks, so its centre is a mean and needn't be a level. Weight in a distant band can pull a mark far out, and the centre too.", "The shares of the highest filled and the lowest empty state are means over any states that are degenerate with them. Those within 0.3 eV can differ, since a flatter band nearby can outweigh that state.", "The rest of the states lies in shells that aren't named, such as most elements' outer s, or in no orbital, as between the atoms. Most metals' empty p shells aren't projected on, so their neighbours' counts and shares take in part of that weight.", "The empty d shell of Sr is projected on for the shares, and not for the counts.", "The d shells of Sr and La are wide enough to take in part of the neighbours' states, so their weight in the filled states can be too high.", "The f shell of La is empty in the free atom, so its count is mixed in from other states, and its weight in the filled states depends much on the projection.", "The remaining notes are on the crystal's structure and ground state.", "r²SCAN can choose the wrong magnetic order, or give one to a crystal that really has none."], "caution": "The crystal's structure or ground state is in some doubt; see the notes after the results.", "values": {"filled_shells": {"La 5d": {"electrons_per_atom": 1.2, "centre_eV": -2.83, "lower_mark_eV": -5.2, "upper_mark_eV": -1.6}, "La 4f": {"electrons_per_atom": 0.2, "centre_eV": -1.99, "lower_mark_eV": -4.1, "upper_mark_eV": -1.0}, "Zn 3d": {"electrons_per_atom": 9.9, "centre_eV": -4.93, "lower_mark_eV": -6.0, "upper_mark_eV": -2.3}, "Ru 4d": {"electrons_per_atom": 5.5, "centre_eV": -4.65, "lower_mark_eV": -6.8, "upper_mark_eV": -0.7}, "O 2p": {"electrons_per_atom": 5.1, "centre_eV": -2.71, "lower_mark_eV": -5.6, "upper_mark_eV": -1.1}}, "shares_within_0.3_eV_of_the_valence_band_top_percent": {"O 2p": 72, "Zn 3d": 21, "Ru 4d": 2, "La 4f": 1, "the rest": 3}, "shares_within_0.3_eV_of_the_conduction_band_bottom_percent": {"Ru 4d": 61, "O 2p": 31, "Sr 4d": 3, "La 5d": 2, "La 4f": 1, "the rest": 3}, "shares_of_the_highest_filled_state_percent": {"O 2p": 73, "Zn 3d": 23, "Ru 4d": 1, "the rest": 2}, "shares_of_the_lowest_empty_state_percent": {"Ru 4d": 61, "O 2p": 28, "La 5d": 4, "Sr 4d": 4, "the rest": 3}}, "structure": {"cell": {"a": 5.551, "b": 6.896, "c": 14.157, "alpha": 85.42, "beta": 78.75, "gamma": 66.28}, "sites": [["Sr", "1a", 0, 0, 0], ["Sr", "1a", 0.0866, 0.4324, 0.3944], ["Sr", "1a", 0.4896, 0.4297, 0.5932], ["Sr", "1a", 0.6025, 0.0023, 0.7914], ["Sr", "1a", 0.7994, 0.0045, 0.3945], ["Sr", "1a", 0.8858, 0.4328, 0.8], ["La", "1a", 0.222, 0.0034, 0.5959], ["La", "1a", 0.2641, 0.4437, 0.0023], ["La", "1a", 0.4137, 0.9988, 0.1849], ["La", "1a", 0.6932, 0.4404, 0.1866], ["Zn", "1a", 0.0357, 0.7354, 0.1951], ["Zn", "1a", 0.6402, 0.724, 0.9943], ["Zn", "1a", 0.8508, 0.7067, 0.595], ["Ru", "1a", 0.245, 0.7158, 0.795], ["Ru", "1a", 0.4433, 0.7174, 0.3949], ["O", "1a", 0.022, 0.3619, 0.5877], ["O", "1a", 0.0572, 0.7109, 0.6954], ["O", "1a", 0.097, 0.0357, 0.7825], ["O", "1a", 0.1475, 0.7285, 0.4934], ["O", "1a", 0.2044, 0.3588, 0.19], ["O", "1a", 0.2496, 0.7179, 0.2959], ["O", "1a", 0.2894, 0.036, 0.3944], ["O", "1a", 0.3492, 0.7098, 0.0975], ["O", "1a", 0.3917, 0.4, 0.8066], ["O", "1a", 0.4326, 0.726, 0.8935], ["O", "1a", 0.4612, 0.0803, 0.0083], ["O", "1a", 0.5475, 0.6996, 0.6983], ["O", "1a", 0.5983, 0.4017, 0.3933], ["O", "1a", 0.6389, 0.0506, 0.5995], ["O", "1a", 0.6409, 0.7175, 0.4915], ["O", "1a", 0.7365, 0.7145, 0.2959], ["O", "1a", 0.8469, 0.0766, 0.1982], ["O", "1a", 0.8414, 0.7188, 0.0968], ["O", "1a", 0.8379, 0.3792, -0.0015], ["O", "1a", 0.9411, 0.7335, 0.891]], "relaxed_in": "r²SCAN", "starting_structure": "a calculated one from the Materials Project"}, "ground_state": {"method": "r²SCAN", "program": "our DFT code", "energy_above_hull_meV_per_atom": 10, "magnetic_order": "antiferromagnetic"}, "notes_on_the_results": {"notes": ["The remaining notes are on the crystal's structure and ground state.", "Without a U, the gap in r²SCAN of a compound with moments on an open d shell can be several times too narrow.", "The ground state leaves out spin–orbit coupling, which is strong on Ru, and can change or remove the moments, and with them the order and any gap."]}, "run_times": {"this_property": ["Our DFT code, r²SCAN single point with density of states, 2 runs (70 atoms, 45 k-points, 216-point k-mesh for the density of states, spin-polarised): 32 to 35 min each on 16 vCPUs (AMD EPYC).", "Of these, the runs added for the analysis of the shells (methods run: r²SCAN) used 8.6 vCPU-hours.", "Of these, the runs added for the analysis of the band edges (methods run: r²SCAN) used 9.3 vCPU-hours.", "A calculation may also rest on runs that weren't added for it."]}}